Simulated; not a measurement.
{"formula": "Ba2Cu2O5", "space_group": "Pna2_1", "property": "elastic stiffness", "method": {"name": "r²SCAN, from the stresses under strains of about 1% with the atoms relaxed, at 0 K", "program": "dft", "known_error": "In our tests of r²SCAN on semiconductors and insulators without moments, the bulk modulus was typically 6% from the measured one (167 crystals), and the shear modulus 4%, mostly too high (57)."}, "notes": ["The constants are the independent ones, in Voigt's notation, with x along a and y in the plane of a and b.", "The first three moduli are a polycrystal's, as Hill's means of Reuss's and Voigt's bounds, and they give the sound speeds and the Debye temperature. The hydrostatic bulk modulus is a single crystal's, in the limit of zero pressure. The minimum conductivity is Cahill's estimate of what vibrations alone would carry in the same solid fully disordered, at high temperature, and isn't the crystal's.", "An elastically stable crystal can still have unstable vibrations.", "The remaining notes are on the crystal's structure and ground state.", "In our tests on oxides and fluorides of Cu or Ag that is beyond divalent, the gap in r²SCAN was typically 45 to 65% narrower than HSE06's, which may itself be too wide."], "caution": "Some of these results are doubtful; see the notes after them.", "structure": {"cell": {"a": 10.596, "b": 4.125, "c": 13.91}, "sites": [["Ba", "4a", 0.0434, 0.1818, 0], ["Ba", "4a", 0.2088, 0.171, 0.3227], ["Cu", "4a", 0.0126, 0.3406, 0.708], ["Cu", "4a", 0.2346, 0.1569, 0.6188], ["O", "4a", 0.044, 0.6642, 0.331], ["O", "4a", 0.0819, 0.3274, 0.5865], ["O", "4a", 0.1255, 0.4425, 0.1624], ["O", "4a", 0.164, 0.1617, 0.7405], ["O", "4a", 0.2085, 0.672, 0.9964]], "relaxed_in": "r²SCAN", "starting_structure": "a calculated one from the Materials Project"}, "values": {"bulk_modulus_GPa": 44.7, "shear_modulus_GPa": 19.1, "young_modulus_GPa": 50.1, "poisson_ratio": 0.31, "elastically_stable": true, "elastic_constants_GPa": {"C11": 47.1, "C12": 22.9, "C13": 49.5, "C22": 65.6, "C23": 43.3, "C33": 126, "C44": 14.7, "C55": 35.0, "C66": 14.5}, "density_g_per_cm3": 5.26, "hydrostatic_bulk_modulus_GPa": 37.2, "bulk_modulus_bounds_GPa": [37.2, 52.2], "shear_modulus_bounds_GPa": [17.1, 21.0], "universal_anisotropy_index": 1.6, "bulk_over_shear_modulus": 2.34, "young_moduli_along_x_y_z_GPa": [27.0, 49.5, 67.3], "linear_compressibilities_along_x_y_z_per_TPa": [19.7, 10.7, -3.45], "longitudinal_sound_speed_km_per_s": 3.65, "transverse_sound_speed_km_per_s": 1.9, "mean_sound_speed_km_per_s": 2.13, "debye_temperature_K": 247, "minimum_lattice_thermal_conductivity_W_per_m_K": 0.63}, "ground_state": {"method": "r²SCAN", "program": "dft", "energy_above_hull_meV_per_atom": 28, "magnetic_order": "none"}, "notes_on_the_results": {"notes": ["The crystal is so anisotropic that its polycrystal's bulk modulus, and what follows from that, is only a rough guide.", "The remaining notes are on the crystal's structure and ground state.", "Learned potentials relaxed some other structures of this formula and put them higher, and DFT didn't calculate them, so one may still be lower."]}, "run_times": {"this_property": ["r²SCAN relaxation in a fixed cell for the elastic constants, 7 runs (36 atoms, 40 k-points): from 46 s (3 steps) to 85 s (5 steps) on 16 vCPUs (AMD EPYC), summing to 8.8 min."]}}